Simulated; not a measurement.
{"formula": "TiTa2Nb6", "space_group": "C2/m", "property": "plasma frequency and Fermi velocity", "method": {"name": "r²SCAN", "program": "The DFT code and BoltzTraP2 26.3.1", "known_error": "In our tests on 28 metals, its plasma frequencies missed the measured ones by 13% in the median and were mostly too high, most of all in the magnets Fe and FeSn, at 1.7 and 2.6 times the measured."}, "notes": ["BoltzTraP2 interpolated the bands from 16248 irreducible k-points. The sums over the Fermi surface are at 300 K, without spin–orbit coupling. The plasma frequency is Drude's, unscreened. All electrons are taken to have one mean free path λ, which isn't calculated. Correlations that make electrons heavier are left out."], "values": {"plasma_frequency_eV": 5.43, "rms_fermi_velocity_1e5_m_per_s": 3.8, "resistivity_times_mean_free_path_1e-16_ohm_m2": 7.09, "lowest_plasma_frequency_eV": 5.2, "highest_plasma_frequency_eV": 5.64, "resistivity_times_mean_free_path_along_best_axis_1e-16_ohm_m2": 6.77, "resistivity_times_mean_free_path_along_worst_axis_1e-16_ohm_m2": 7.66}, "structure": {"cell": {"a": 13.575, "b": 4.68, "c": 5.458, "beta": 111.57}, "sites": [["Ti", "2a", 0, 0, 0], ["Ta", "4i", 0.1118, 0, 0.5679], ["Nb", "4i", 0.2266, 0, 0.1243], ["Nb", "4i", 0.3373, 0, 0.6723], ["Nb", "4i", 0.4468, 0, 0.2243]], "relaxed_in": "r²SCAN", "starting_structure": "a calculated one from the Alexandria database"}, "ground_state": {"method": "r²SCAN", "program": "dft", "energy_above_hull_meV_per_atom": 14, "magnetic_order": "none"}, "notes_on_the_results": {"notes": ["The plasma frequency is 5.64 eV normal to the ab plane, 5.45 along b and 5.20 along a, with a root mean square of 5.43. On their own k-mesh, these sums have 1.40 states per eV and atom at the Fermi level.", "The resistivity times λ is 6.77 × 10⁻¹⁶ Ω m² at 6° from the normal to the ab plane, 6.90 along b and 7.66 at 6° from a, with a harmonic mean of 7.09."]}, "run_times": {"this_property": ["r²SCAN single point with band energies, 27 runs (9 atoms, 315 k-points): from 13 s (bands at 138 k-points) to 34 s (bands at 1,477 k-points) on 16 vCPUs (AMD EPYC), summing to 11 min.", "BoltzTraP2, band interpolation and Boltzmann transport, 4 runs (9 atoms, 10 bands): from 5 s (138 irreducible k-points) to 52 s (2,684 irreducible k-points) on 4 vCPUs (AMD EPYC), summing to 78 s.", "BoltzTraP2, band interpolation and Boltzmann transport, 2 runs (9 atoms, 10 bands): 2.9 min (7,774 irreducible k-points) and 16 min (16,248 irreducible k-points) on 32 vCPUs (Intel Xeon).", "Together these used 13 vCPU-hours."]}}